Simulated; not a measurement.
{"formula": "Cs2VTe3", "space_group": "Cmcm", "property": "band gap", "method": {"name": "HSE06, without phonons or spin–orbit coupling, but for the values that name the coupling", "program": "dft", "known_error": "In our tests on 44 magnetic insulators of 3d metals, HSE06 missed the measured gap, mostly an edge of absorption, by 0.7 eV on average, and was usually too wide."}, "notes": ["Whether the gap is direct is judged in the zone of the magnetic cell, which is twice as large as the crystal's primitive cell and folds its bands.", "HSE06 can open a false gap in a magnetic chalcogenide, pnictide or intermetallic compound of V, Cr, Fe, Co or Ni that is really a metal, or make a real gap far too wide: in one of our tests three times the measured one.", "That is with the moments along c, and is only an estimate, since a magnet's band edges may be other states in the two methods.", "The remaining notes are on the crystal's structure and ground state.", "r²SCAN+rVV10 can choose the wrong magnetic order, or give one to a crystal that really has none."], "caution": "The crystal's structure or ground state is in some doubt; see the notes after the results.", "values": {"band_gap_eV": 0.72, "gap_type": "direct", "least_direct_gap_eV": 0.72, "band_gap_with_spin_orbit_eV": 0.71}, "structure": {"cell": {"a": 13.196, "b": 10.11, "c": 7.327}, "sites": [["Cs", "8g", 0.1526, 0.1709, 0.25], ["V", "4c", 0, 0.5862, 0.25], ["Te", "4c", 0, 0.8361, 0.25], ["Te", "8e", 0.3664, 0, 0]], "relaxed_in": "r²SCAN+rVV10", "starting_structure": "a calculated one from the Open Quantum Materials Database"}, "ground_state": {"method": "r²SCAN+rVV10", "program": "dft", "energy_above_hull_meV_per_atom": 14, "band_gap_eV": 0.4, "band_gap_with_spin_orbit_eV": 0.39, "magnetic_order": "antiferromagnetic", "kind_of_order_is_decided_in_this_method": false}, "notes_on_the_results": {"notes": ["The gap with spin–orbit coupling is HSE06's, less the 0.01 eV that the coupling takes from the gap in r²SCAN+rVV10 on this structure.", "The coupling changes the ground state's gap by at most a third, and on average narrows its direct gaps by under a third of the least one, so the bands are taken not to be inverted by it.", "The remaining notes are on the crystal's structure and ground state.", "The magnetic order is undecided, since the lowest states are too close to rank with confidence.", "The gap depends on the order: in r²SCAN+rVV10 and on the same k-points, another state, with a net moment of 1.0 μB per formula unit, has a gap that is 0.05 eV narrower.", "The ground state's band edges weren't searched for again with spin–orbit coupling, so its gap with that may be too wide."]}, "run_times": {"this_property": ["HSE06 single point with band energies (24 atoms, 9 k-points, bands at 9 k-points, spin-polarised): 2.2 min on 32 vCPUs (Intel Xeon).", "PBEsol+U single point, 3 runs (24 atoms, 4 k-points, spin-polarised): 56 to 78 s each on 4 vCPUs (Intel Xeon), summing to 3.3 min.", "PBEsol+U search for the lowest filling of the orbitals (24 atoms, 4 k-points, spin-polarised, light settings): 4.2 min on 16 vCPUs (Intel Xeon).", "PBEsol+U single point, 2 runs (24 atoms, 4 k-points, spin-polarised): 1.9 to 3.6 min each on 4 vCPUs (Intel Xeon).", "HSE06 single point (24 atoms, 9 k-points, spin-polarised): 74 s on 32 vCPUs (Intel Xeon).", "Together these used 3.6 vCPU-hours."]}}